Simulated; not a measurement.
{"material": "amorphous In₈₂Si₁₈ oxide", "family": "amorphous oxide semiconductors", "design": {"base": "In", "second": "Si", "second_percent": 18, "third": null, "third_percent": 0, "fourth": null, "fourth_percent": 0}, "nominal_atomic_percent": {"In": 31.66, "O": 61.39, "Si": 6.95}, "method": "The learned potential PET-MAD-S 1.6 cooled 6 melts of about 101 atoms (starting temperature 3100 to 3500 K) at 73 to 200 K/ps, with its pressure corrected to DFT's, to 45% of their starting temperature, and then to 300 K in a few ps. r²SCAN+rVV10 then relaxed each glass's atoms and volume at 0 K. Springs kept the hot anions from pairing. So fast a quench leaves more disorder than a real glass has, and the composition may really crystallise or unmix. VASP then calculated the cells in r²SCAN+rVV10 at one k-point, without spin. A cell counts as relaxed if no force is over 0.15 eV/Å. A learned potential proposes how the ions follow a strain or a field, and directions in which it slides are pinned. That can leave one cell's modulus a fifth too high. The moduli are Voigt's averages, an upper bound. Neighbours are counted within 1.32 times the cation's usual distance to its three nearest anions, and their means are over the cations. The mean bond length averages each kind of bond's median. The formation energy is from the elements' crystals and molecules, whose runs had their own cutoff and k-meshes, with no correction. The electrons' responses are plain r²SCAN's. ε∞ is from our DFT code, by perturbation theory on a 3×3×3 mesh, with the cells as VASP had relaxed them. The ions' part of κ is VASP's, with Born charges from a finite field at one k-point. The spectrum is VASP's, of independent electrons on a 3×3×3 mesh, with the empty bands raised by HSE06's shift. Tauc's line is fitted where α is 30,000 to 200,000 per cm, and no gap is given where it ends well below the cells' lowest transitions. The index is at 633 nm, from our DFT code's ε∞, with that spectrum's dispersion.", "check_against_measurements": {"summary": "Against measurements on dense films and bulk glasses of oxides and oxynitrides, this method's mean error, and its root-mean-square error in a change, were: density 1% low and 5% (45 cases); Young's modulus 18% low and 21% (29 cases); index 1% high and 3% (34 cases); dielectric constant κ 3% low and 37% (76 cases); Tauc gap 13% low and 23% (31 cases, and 1 with no value). Over amorphous materials of all sorts, they were 1% high and 2% for 50 bond lengths, and 1% high and 13% for 53 coordination numbers. No formation energy or thermal conductivity was compared. Those cases had ε∞ from VASP's finite field at one k-point, so the index and κ with our DFT code's ε∞ haven't been compared with measurements.", "properties": {"density": {"bar": "met", "least_change_taken_as_resolved": "12%"}, "Young's modulus": {"bar": "missed, with an error in a change of 21% (23% among films), against a bar of 11% and 64% for predicting no change", "least_change_taken_as_resolved": "26%"}, "refractive index": {"bar": "missed, with an error in a change of 4.1% among films, against a bar of 3.5% and 19% for predicting no change", "least_change_taken_as_resolved": "7%"}, "dielectric constant κ": {"bar": "missed, with an error in a change of 37% (45% among films), against a bar of 15% and 90% for predicting no change", "least_change_taken_as_resolved": "57%"}, "mean bond length": {"bar": "missed, with an error in a change of 2.7% among films, against a bar of 2% and 22% for predicting no change", "least_change_taken_as_resolved": "4%"}, "mean coordination number": {"bar": "missed, with an error in a change of 13% (15% among films), against a bar of 10% and 69% for predicting no change", "least_change_taken_as_resolved": "17%"}}}, "density_g_per_cm3": {"mean": 6.08, "standard_error": 0.03, "cells": 6}, "youngs_modulus_gpa": {"mean": 92.881, "standard_error": 3.337, "cells": 5}, "refractive_index": {"mean": 2.044, "standard_error": 0.007, "cells": 4}, "static_dielectric_constant": {"mean": 14.457, "standard_error": 0.681, "cells": 4}, "mean_coordination": {"mean": 5.329, "standard_error": 0.022, "cells": 6}, "mean_bond_length_angstrom": {"mean": 2.089, "standard_error": 0.002, "cells": 6}, "formation_energy_ev_per_atom": {"mean": -2.015, "standard_error": 0.006, "cells": 6}, "reuss_lower_bound_on_youngs_modulus_gpa": 82.18, "neighbours": {"In": {"O": {"number": 5.62, "median_distance_angstrom": 2.159}}, "O": {"In": {"number": 2.901, "median_distance_angstrom": 2.159}, "Si": {"number": 0.452, "median_distance_angstrom": 1.638}}, "Si": {"O": {"number": 4.0, "median_distance_angstrom": 1.638}}}, "notes_on_the_results": {"remarks": ["1 of the 6 melts showed Bragg peaks at first, and ended amorphous only when cooled again, faster.", "Cell 4 gave no elastic constants. They came out unstable, which this method's noise can cause.", "HSE06's highest filled and lowest empty levels at Γ, which may be a defect's, lie 2.29, 2.57, 2.61, 2.40 eV apart in the cells. It puts the six levels on each side of the gap 1.09 eV further apart, on average, than r²SCAN does.", "No Tauc gap is given, since the fitted line ends below the cells' lowest transitions.", "The cells' own indices are 2.048, 2.045, 2.025, 2.057, and those cells' mean density is 6.085 g/cm³."]}, "run_times": ["r²SCAN response to a field in our DFT code, 4 runs (101 atoms): 27 to 35 s each on one H100."]}